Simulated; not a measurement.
{"formula": "LiAuI2", "space_group": "R-3m", "property": "relaxed structure and formation energy", "method": {"name": "r²SCAN+rVV10", "program": "our DFT code"}, "notes": ["A learned potential took the relaxation's first steps, and DFT finished it. No distortion of lower symmetry was looked for, except any that an order of spins or orbitals brings, so the crystal may be unstable against one.", "The values with spin–orbit coupling rest on a further run, with no atom moved. All the others leave it out. In our tests on six compounds, our DFT code and VASP differed by 0.01 eV per atom on average in the coupling's effect on the formation energy.", "The hull is built from a list of measured and predicted phases of these elements, in the same method. Most of those were relaxed by a learned potential and then loosely by DFT, which in a few left the potential's cell as it was.", "In our tests the cohesive energies of 22 transition metals missed by 0.4 eV per atom on average, and a compound carries its elements' errors in proportion.", "The formation energy is relative to bcc Li, fcc Au and solid I₂.", "Our list of phases has no other structure of this formula, so none was compared.", "In our tests on compounds of Rh, Ir, Pd, Pt or Au with oxygen or a halogen, the gap in r²SCAN+rVV10 was typically 30 to 50% narrower than HSE06's, which may itself be too wide.", "With spin–orbit coupling a gap in r²SCAN+rVV10 is usually too narrow, so it needn't be nearer the real one than the gap without."], "structure": {"cell": {"a": 4.298, "c": 24.685}, "sites": [["Li", "3a", 0, 0, 0], ["Au", "3b", 0, 0, 0.5], ["I", "6c", 0, 0, 0.3965]], "relaxed_in": "r²SCAN+rVV10", "before_relaxation": {"source": "a calculated one from the Alexandria database", "space_group": "R-3m", "cell": {"a": 4.492, "c": 24.622}, "sites": [["Li", "3a", 0, 0, 0], ["Au", "3b", 0, 0, 0.5], ["I", "6c", 0, 0, 0.3951]]}}, "values": {"formation_energy_eV_per_atom": -0.603, "energy_above_hull_meV_per_atom": 104, "cohesive_energy_eV_per_atom": 2.69, "band_gap_eV": 2.5, "gap_is_direct": false, "least_direct_gap_eV": 2.78, "density_g_per_cm3": 5.77, "volume_Å3_per_atom": 32.91, "magnetic_order": "none", "formation_energy_with_spin_orbit_eV_per_atom": -0.571, "band_gap_with_spin_orbit_eV": 2.15, "least_direct_gap_with_spin_orbit_eV": 2.42, "dimensions_of_bonding": 3, "is_polar": false, "nearest_neighbours_Å": {"Au–I": 2.56, "Li–I": 2.93}, "neighbours": {"Li": "6 I at 2.93 Å [LiI₆ octahedron, angles 86 to 94°]", "Au": "2 I at 2.56 Å (180° apart)", "I": "1 Au at 2.56 Å and 3 Li at 2.93 Å"}, "lowest_mixture_of_other_formulas": [{"formula": "LiAuI4", "space_group": "P2_1/c", "share_of_atoms": 0.5, "formation_energy_eV_per_atom": -0.503, "structure_is_from": "the Materials Project"}, {"formula": "LiI", "space_group": "Fm-3m", "share_of_atoms": 0.333, "formation_energy_eV_per_atom": -1.365, "structure_is_from": "the Materials Project"}, {"formula": "Au", "share_of_atoms": 0.167}], "energy_above_that_mixture_meV_per_atom": 104}, "notes_on_the_results": {"notes": ["Through its 6 I, Li shares edges with 6 Li. That count leaves out Au.", "No moments survive from a start with parallel spins.", "The band gap is indirect, from a point near k = (0, 0.13, 1.17) to Γ. The least direct gap lies at Γ. Here k is in the reciprocal axes of the conventional cell."], "on_the_method": {"known_error": "On compounds with a large volume per atom in our tests, it missed measured formation enthalpies by 0.06 eV per atom and volumes by 1.7% on average. Its competing phases and elements may have used any of our builds. Put on one zero, their energies agreed within 0.13 meV per atom in nine of ten, but about one magnetic run in fifty ended in another state."}}, "run_times": {"relaxation_and_ground_state": ["The learned potential PET-MAD, first guess at the structure, which DFT may not use (4 atoms): 15 s on 4 vCPUs (Intel Xeon).", "Our DFT code, r²SCAN+rVV10 single point, 3 runs (4 atoms): from 4 s (49 k-points) to 12 s (81 k-points, spin-polarised) on 4 vCPUs (Intel Xeon), summing to 23 s.", "Our DFT code, r²SCAN+rVV10 relaxation (4 atoms, 81 k-points, 5 steps): 10 s on 4 vCPUs (Intel Xeon).", "Our DFT code, r²SCAN+rVV10 single point with band energies, 2 runs (4 atoms, 81 k-points): 7 s (bands at 14 k-points) and 8 s (bands at 51 k-points) on 4 vCPUs (Intel Xeon).", "Our DFT code, r²SCAN+rVV10+SOC single point with band energies (4 atoms, 49 k-points, bands at 11 k-points): 7 s on 4 vCPUs (Intel Xeon).", "Our DFT code, r²SCAN+rVV10+SOC single point with band energies (4 atoms, 49 k-points, with a search for the band edges over many further k-points): 7 s on 16 vCPUs (Intel Xeon).", "Together these used 6.5 vCPU-minutes."]}}